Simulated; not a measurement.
{"material": "amorphous SiO₂/largely crystalline HfO₂ with an oxide layer of Ba, at 10.9×10¹⁴ cations/cm²", "family": "thinner and thicker dipole layers between amorphous silica and largely crystalline hafnia", "design": {"dopant": "Ba", "codopant": null, "share": 50, "cations": 12}, "added_cations_1e14_per_cm2": {"Ba": 10.88}, "method": "Learned potentials made this structure. NEP89 quenched the two films, and PET-MAD relaxed them, and then, with every mass set to 25 u, melted the middle of the stack at 5000 K, held it at 3200 K for 4.5 ps, cooled it to 1400 K in 9 ps and then to 100 K, and relaxed it. r²SCAN at 500 eV (PAW, Γ point, dipole correction) then relaxed it for up to 12 steps, towards 0.12 eV/Å. Atoms tagged 0 stayed where the potentials put them, and those tagged 2 moved as one body. The undoped stacks' and crystalline oxides' values were calculated beforehand in the DFT code, with the same PAW files. A threshold shift is the vacuum step of a blank, which is the same stack with a layer of HfO₂, less this stack's. The blank's layer has as many cations as this one. What HSE06 adds to the blank is taken from a blank with eight. No cell was tested for whether bonds still join the silica to the hafnia.", "check_against_measurements": "At this dose the method failed its check. With La, Al and Y, mean shifts from the blank were 0.37 V off, where predicting no shift gives 0.29, though the three came out in the measured order. From the stack with no layer, which wasn't the check's zero, they were 0.20 V off. The measured values were interpolated or scaled from other doses, and the other elements and quantities are unchecked at this one. No measured shift was compared for Ba.", "limits": "There is no silicon channel, gate metal or fixed charge, and the layer was put at the interface by hand. The potentials have no explicit long-range electrostatics. PET-MAD's energies favour large dipoles more than r²SCAN's do, so it probably exaggerates differences between layers. The slab's free faces can set its gap. The melt's height is fixed by an assumed volume for each oxide, which the added thickness mostly repeats.", "note": "This is one small glass. Its step scatters from glass to glass by 0.6 to 1.2 V, depending on the layer, so only the mean of many is a prediction. A state's shares are as the DFT code divides it among the atoms, and another division would give other shares.", "zero_of_the_shifts": "The blank only adds HfO₂ to HfO₂, which should shift nothing, yet its vacuum step lies 0.41 ± 0.05 V from that of the stack with no layer, for an unknown cause. So the zero of these shifts is unsure by about that much, and those from the blank were mostly more negative than the measured ones.", "threshold_shift_of_all_cells_V": {"mean": -1.905, "standard_error": 0.092, "cells": 128, "mean_from_the_stack_with_no_layer": -1.495}, "r2SCAN": {"vacuum_step_hafnia_less_silica_eV": -0.409, "slab_gap_eV": 4.18, "highest_filled_state_shares": {"O": 0.96, "Si": 0.0, "Hf": 0.02, "Ba": 0.02}, "lowest_empty_state_shares": {"O": 0.59, "Si": 0.14, "Hf": 0.18, "Ba": 0.09}, "threshold_shift_V": -0.989, "largest_force_left_eV_per_angstrom": 0.094, "dopants": {"Ba": {"effective_coordination_number": 5.96, "oxygen_bond_angstrom": 2.729, "share_of_its_oxygens_on_Si": 0.53, "share_of_its_oxygens_on_Hf": 0.53}}, "Si_O_Si_bridges": 42, "oxygens_on_one_Si": 13, "O_O_bonds": 0}, "structure_from_the_learned_potentials": {"cell_angstrom": [10.5, 10.5, 31.0], "elements": "O Si O O O Si Si Si Si O O Si O O Si O O Si O O O Si O O O O O Si Si Si O O O O O Si O Si O Si O O O Si Si O O O Si Si O O Si O Si O O O O O O Si O O Si O O O O O O Si Hf O O Hf O Hf O Hf O O Hf O Hf O O O O O Hf Hf Hf O O Hf O O O Hf O Hf O Hf O O O O Hf Hf Hf Hf O Hf O O O Hf O O O O O Hf O Hf O O O O Hf O O O O Hf O O O O O Hf O O Ba O Ba O Ba O O Ba O O O O Ba Ba O Ba Ba Ba O O Ba Ba O Ba", "tags": "000101101000011110101101111000110100010111000001100111101000011001010111222211211122221111112221221122221111221112222112212122111112211121222211111111111111111111111111", "positions_angstrom": [[9.705, 2.914, 5.198], [5.353, 4.503, 6.609], [2.316, 9.972, 5.723], [6.187, 2.984, 10.13], [0.91, 6.389, 7.539], [3.967, 4.986, 12.539], [8.686, 7.418, 12.235], [0.956, 6.766, 5.94], [0.789, 9.074, 9.277], [6.154, 0.969, 7.804], [7.594, 1.298, 5.636], [10.492, 2.656, 8.348], [0.578, 3.699, 7.253], [6.268, 5.631, 10.39], [4.618, 2.698, 10.627], [1.847, 2.773, 11.04], [0.119, 1.15, 11.885], [9.18, 1.547, 5.975], [5.267, 10.368, 10.197], [6.654, 5.392, 6.23], [8.395, 5.908, 12.803], [5.227, 0.203, 11.868], [1.204, 1.643, 8.726], [1.308, 10.057, 13.906], [9.339, 8.625, 15.559], [1.241, 10.251, 10.312], [9.797, 8.509, 9.402], [7.882, 5.614, 7.235], [3.874, 9.891, 6.26], [2.011, 6.292, 8.724], [4.316, 6.555, 12.495], [7.264, 9.314, 9.049], [5.508, 2.968, 6.092], [1.756, 7.754, 9.591], [10.183, 0.298, 5.625], [0.75, 9.684, 6.188], [4.953, 0.424, 5.557], [8.242, 8.11, 9.209], [9.308, 1.839, 7.573], [1.454, 4.34, 11.268], [10.449, 4.662, 11.748], [4.123, 4.153, 11.1], [0.666, 5.363, 5.116], [6.073, 1.426, 6.239], [3.725, 6.947, 6.422], [9.153, 5.271, 6.39], [5.13, 4.514, 8.23], [1.825, 5.131, 9.809], [9.11, 4.417, 12.672], [10.303, 4.247, 5.932], [4.221, 5.457, 5.964], [10.024, 2.71, 9.907], [0.888, 1.553, 10.414], [0.712, 1.995, 14.396], [6.344, 4.456, 9.389], [3.804, 10.355, 7.824], [8.188, 3.247, 12.185], [2.442, 7.147, 5.486], [4.506, 8.368, 6.185], [0.769, 9.697, 7.822], [0.193, 8.203, 5.722], [8.468, 9.458, 14.489], [9.244, 0.255, 13.87], [7.91, 7.113, 7.886], [4.909, 0.551, 8.773], [6.691, 0.466, 12.4], [7.689, 4.542, 8.456], [4.092, 1.896, 9.311], [3.37, 6.848, 8.018], [7.876, 8.413, 13.323], [10.233, 7.729, 12.408], [0.286, 0.715, 13.471], [0.858, 6.53, 25.445], [0.849, 2.528, 23.877], [0.857, 5.054, 24.061], [4.356, 1.276, 25.458], [8.413, 2.168, 16.47], [4.371, 7.782, 17.849], [2.607, 5.38, 25.877], [0.827, 8.298, 21.657], [0.532, 9.574, 20.134], [7.715, 0.916, 21.476], [6.105, 3.94, 24.351], [6.108, 0.128, 25.884], [0.854, 1.273, 25.457], [7.854, 10.307, 24.063], [0.963, 4.583, 19.72], [9.972, 1.807, 20.343], [0.418, 1.775, 17.354], [9.762, 4.244, 17.557], [1.342, 5.338, 17.872], [4.097, 7.484, 21.605], [7.856, 6.529, 25.448], [4.352, 7.777, 23.87], [0.856, 10.308, 24.056], [6.863, 0.545, 16.996], [2.604, 2.57, 25.832], [7.851, 2.53, 23.872], [3.4, 8.512, 16.34], [9.298, 2.445, 18.493], [6.108, 7.82, 25.825], [7.855, 1.278, 25.456], [4.357, 10.305, 24.068], [2.606, 3.938, 24.356], [9.67, 3.926, 22.218], [2.101, 6.684, 21.536], [2.647, 9.142, 22.212], [7.309, 6.194, 20.311], [6.105, 9.191, 24.353], [9.605, 9.194, 24.342], [8.054, 2.852, 21.566], [10.254, 3.072, 15.865], [0.439, 6.961, 17.365], [4.356, 6.524, 25.452], [2.599, 7.822, 25.822], [9.598, 2.574, 25.834], [7.851, 7.779, 23.863], [0.746, 5.122, 21.545], [4.184, 2.424, 20.442], [9.607, 5.385, 25.875], [4.355, 5.053, 24.062], [5.802, 9.589, 17.851], [9.606, 7.825, 25.812], [4.354, 3.796, 21.741], [4.352, 2.526, 23.872], [2.604, 9.191, 24.348], [4.461, 9.48, 12.522], [8.299, 0.554, 18.588], [9.495, 4.198, 14.282], [6.301, 3.7, 22.226], [9.131, 10.39, 20.444], [9.607, 0.13, 25.873], [6.106, 5.378, 25.876], [4.543, 5.608, 21.017], [7.998, 8.788, 20.066], [7.835, 7.5, 21.566], [2.601, 0.128, 25.876], [1.461, 4.313, 16.096], [7.855, 5.057, 24.06], [0.858, 7.779, 23.859], [6.103, 2.571, 25.826], [9.604, 3.942, 24.356], [5.984, 8.419, 22.066], [2.395, 3.92, 22.256], [6.868, 2.436, 14.076], [3.222, 6.028, 18.059], [5.182, 7.675, 10.2], [5.515, 1.874, 16.613], [5.37, 7.906, 14.519], [4.489, 1.69, 11.914], [2.278, 4.995, 12.529], [8.326, 7.252, 18.029], [7.136, 10.075, 15.235], [4.111, 8.325, 19.838], [4.567, 4.161, 13.774], [5.9, 6.742, 17.171], [0.247, 6.483, 14.709], [5.747, 4.602, 18.709], [9.955, 6.726, 21.465], [2.142, 8.418, 12.245], [5.558, 0.007, 20.286], [1.752, 1.382, 21.484], [7.996, 7.542, 10.765], [9.544, 9.228, 22.239], [1.041, 9.626, 16.748], [8.084, 1.036, 10.393], [7.752, 3.229, 19.64], [3.253, 2.593, 15.219]]}, "structure_after_r2SCAN": {"cell_angstrom": [10.5, 10.5, 31.0], "elements": "O Si O O O Si Si Si Si O O Si O O Si O O Si O O O Si O O O O O Si Si Si O O O O O Si O Si O Si O O O Si Si O O O Si Si O O Si O Si O O O O O O Si O O Si O O O O O O Si Hf O O Hf O Hf O Hf O O Hf O Hf O O O O O Hf Hf Hf O O Hf O O O Hf O Hf O Hf O O O O Hf Hf Hf Hf O Hf O O O Hf O O O O O Hf O Hf O O O O Hf O O O O Hf O O O O O Hf O O Ba O Ba O Ba O O Ba O O O O Ba Ba O Ba Ba Ba O O Ba Ba O Ba", "tags": "000101101000011110101101111000110100010111000001100111101000011001010111222211211122221111112221221122221111221112222112212122111112211121222211111111111111111111111111", "positions_angstrom": [[9.705, 2.914, 5.198], [5.353, 4.503, 6.609], [2.316, 9.972, 5.723], [6.137, 2.958, 10.096], [0.91, 6.389, 7.539], [3.869, 5.026, 12.351], [8.696, 7.34, 12.047], [0.956, 6.766, 5.94], [0.834, 9.096, 9.291], [6.154, 0.969, 7.804], [7.594, 1.298, 5.636], [10.492, 2.656, 8.348], [0.578, 3.699, 7.253], [6.204, 5.58, 10.437], [4.578, 2.671, 10.576], [1.77, 2.685, 11.121], [-0.092, 0.97, 11.657], [9.18, 1.547, 5.975], [5.277, 10.378, 10.185], [6.654, 5.392, 6.23], [8.256, 5.878, 12.6], [5.246, 0.196, 11.852], [1.204, 1.643, 8.726], [1.327, 10.312, 13.785], [9.212, 8.355, 15.268], [1.418, 10.258, 10.278], [9.791, 8.689, 9.435], [7.882, 5.614, 7.235], [3.874, 9.891, 6.26], [2.011, 6.292, 8.724], [4.104, 6.592, 12.148], [7.257, 9.33, 8.975], [5.508, 2.968, 6.092], [1.736, 7.735, 9.591], [10.183, 0.298, 5.625], [0.75, 9.684, 6.188], [4.953, 0.424, 5.557], [8.282, 8.162, 9.132], [9.308, 1.839, 7.573], [1.353, 4.28, 11.212], [10.384, 4.661, 11.738], [4.013, 4.107, 10.98], [0.666, 5.363, 5.116], [6.073, 1.426, 6.239], [3.725, 6.947, 6.422], [9.153, 5.271, 6.39], [5.13, 4.514, 8.23], [1.767, 5.092, 9.776], [8.976, 4.401, 12.549], [10.303, 4.247, 5.932], [4.221, 5.457, 5.964], [10.038, 2.796, 9.878], [0.88, 1.487, 10.374], [0.329, 2.131, 13.972], [6.338, 4.448, 9.396], [3.804, 10.355, 7.824], [8.132, 3.212, 11.988], [2.442, 7.147, 5.486], [4.506, 8.368, 6.185], [0.769, 9.697, 7.822], [0.193, 8.203, 5.722], [8.348, 9.269, 14.264], [9.159, 0.092, 13.777], [7.91, 7.113, 7.886], [4.909, 0.551, 8.773], [6.694, 0.554, 12.338], [7.689, 4.542, 8.456], [4.046, 1.871, 9.276], [3.37, 6.848, 8.018], [7.803, 8.375, 12.985], [10.237, 7.638, 12.277], [0.092, 0.695, 13.275], [0.141, 6.108, 24.815], [0.133, 2.106, 23.247], [0.141, 4.631, 23.431], [3.639, 0.854, 24.827], [7.928, 2.056, 16.069], [3.848, 7.433, 17.229], [1.891, 4.957, 25.247], [0.121, 7.948, 20.987], [-0.187, 9.253, 19.474], [6.909, 0.494, 20.863], [5.389, 3.517, 23.721], [5.391, -0.294, 25.254], [0.138, 0.851, 24.827], [7.137, 9.884, 23.433], [0.459, 4.015, 19.35], [9.164, 1.437, 19.91], [-0.14, 1.478, 17.039], [9.285, 4.031, 17.254], [0.989, 4.962, 17.644], [3.383, 7.16, 20.958], [7.14, 6.107, 24.818], [3.636, 7.355, 23.24], [0.139, 9.886, 23.426], [6.232, 0.254, 16.507], [1.888, 2.148, 25.202], [7.134, 2.107, 23.242], [2.809, 7.852, 15.636], [8.64, 2.182, 18.023], [5.392, 7.397, 25.195], [7.138, 0.856, 24.826], [3.64, 9.882, 23.438], [1.889, 3.515, 23.726], [8.944, 3.572, 21.616], [1.396, 6.334, 20.882], [1.935, 8.775, 21.569], [6.632, 5.773, 19.775], [5.389, 8.769, 23.723], [8.888, 8.772, 23.712], [7.344, 2.424, 20.999], [9.897, 2.914, 15.592], [0.137, 6.624, 17.207], [3.64, 6.102, 24.822], [1.883, 7.4, 25.192], [8.882, 2.151, 25.203], [7.135, 7.357, 23.232], [0.044, 4.773, 21.059], [3.471, 2.147, 19.748], [8.89, 4.962, 25.245], [3.638, 4.631, 23.432], [4.974, 9.389, 17.185], [8.89, 7.402, 25.182], [3.653, 3.485, 21.092], [3.636, 2.103, 23.242], [1.888, 8.768, 23.718], [4.506, 9.46, 12.496], [7.582, 0.271, 18.052], [9.183, 4.244, 14.186], [5.573, 3.282, 21.61], [8.357, 10.003, 19.854], [8.89, -0.293, 25.243], [5.39, 4.956, 25.246], [3.86, 5.297, 20.418], [7.302, 8.375, 19.394], [7.111, 7.144, 20.946], [1.885, -0.295, 25.246], [1.14, 3.996, 15.881], [7.139, 4.634, 23.43], [0.142, 7.356, 23.229], [5.386, 2.148, 25.196], [8.887, 3.519, 23.726], [5.266, 8.079, 21.441], [1.721, 3.55, 21.674], [6.612, 2.661, 13.881], [2.866, 5.627, 17.656], [5.238, 7.695, 10.043], [5.018, 1.686, 15.993], [5.441, 7.484, 14.189], [4.436, 1.675, 11.885], [2.204, 4.884, 12.486], [8.022, 6.534, 17.62], [6.95, 9.725, 14.976], [3.406, 8.022, 19.19], [4.545, 4.361, 13.632], [5.458, 6.472, 16.657], [0.457, 6.33, 14.529], [5.079, 4.21, 18.047], [9.268, 6.371, 20.741], [2.155, 8.49, 12.321], [4.762, -0.294, 19.726], [1.016, 1.129, 20.779], [8.044, 7.415, 10.563], [8.83, 8.836, 21.6], [0.613, 9.407, 16.683], [8.058, 1.071, 10.285], [7.052, 2.904, 19.096], [2.911, 2.353, 14.478]]}, "run_times": ["melt and quench of 2 cells with the learned potential PET-MAD, 64 runs (168 atoms): 2,013 to 5,289 s each on 4 vCPUs (AMD EPYC, Intel Xeon).", "r²SCAN relaxation, 127 runs (168 atoms): 137 to 1,746 s each on 16 vCPUs (AMD EPYC, Intel Xeon).", "HSE06 single point, 4 runs (168 atoms): 495 to 1,125 s each on 16 vCPUs (AMD EPYC, Intel Xeon).", "r²SCAN relaxation (168 atoms): 643 s on 16 vCPUs (AMD EPYC)."]}